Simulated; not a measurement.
{"material": "amorphous SiO₂/largely crystalline HfO₂ with an oxide layer of 50% Ag and 50% Mg", "family": "dipole layers between amorphous silica and largely crystalline hafnia", "design": {"dopant": "Mg", "codopant": "Ag", "share": 50}, "added_cations_1e14_per_cm2": {"Ag": 3.63, "Mg": 3.63}, "method": "Learned potentials made this structure. NEP89 quenched the two films, and PET-MAD relaxed them, and then, with every mass set to 25 u, melted the middle of the stack at 5000 K, held it at 3200 K for 4.5 ps, cooled it to 1400 K in 9 ps and then to 100 K, and relaxed it. r²SCAN at 500 eV (PAW, Γ point, dipole correction) then relaxed it for up to 12 steps, towards 0.12 eV/Å. Atoms tagged 0 stayed where the potentials put them, and those tagged 2 moved as one body. The undoped stacks' and crystalline oxides' values were calculated beforehand in the DFT code, with the same PAW files. A threshold shift is the vacuum step of a blank, which is the same stack with a layer of HfO₂, less this stack's.", "check_against_measurements": "This method missed its check: for six elements, differences between mean shifts were 0.32 V off, where 0.25 was allowed and predicting no change gives 0.44. That supports a large change's direction, and not its size. The other quantities are unchecked. No measured shift was compared for Ag.", "limits": "There is no silicon channel, gate metal or fixed charge, and the layer was put at the interface by hand. The potentials have no explicit long-range electrostatics. PET-MAD's energies favour large dipoles more than r²SCAN's do, so it probably exaggerates differences between layers. The slab's free faces can set its gap. The melt's height is fixed by an assumed volume for each oxide, which the added thickness mostly repeats.", "note": "This is one small glass. Its step scatters from glass to glass by 0.6 to 1.2 V, depending on the layer, so only the mean of many is a prediction. A state's shares are as the DFT code divides it among the atoms, and another division would give other shares.", "zero_of_the_shifts": "The blank only adds HfO₂ to HfO₂, which should shift nothing, yet its vacuum step lies 0.26 ± 0.05 V from that of the stack with no layer, for an unknown cause. So the zero of these shifts is unsure by about that much, and those from the blank were mostly more negative than the measured ones.", "threshold_shift_of_all_cells_V": {"mean": -0.776, "standard_error": 0.081, "cells": 123, "mean_from_the_stack_with_no_layer": -0.506}, "r2SCAN": {"vacuum_step_hafnia_less_silica_eV": -0.043, "slab_gap_eV": 2.588, "highest_filled_state_shares": {"Si": 0.0, "O": 0.95, "Hf": 0.05, "Ag": 0.0, "Mg": 0.0}, "lowest_empty_state_shares": {"Si": 0.06, "O": 0.45, "Hf": 0.0, "Ag": 0.4, "Mg": 0.08}, "threshold_shift_V": -2.039, "largest_force_left_eV_per_angstrom": 0.11, "dopants": {"Ag": {"effective_coordination_number": 2.32, "oxygen_bond_angstrom": 2.279, "share_of_its_oxygens_on_Si": 1.0, "share_of_its_oxygens_on_Hf": 0.1}, "Mg": {"effective_coordination_number": 3.67, "oxygen_bond_angstrom": 1.993, "share_of_its_oxygens_on_Si": 0.86, "share_of_its_oxygens_on_Hf": 0.29}}, "Si_O_Si_bridges": 42, "oxygens_on_one_Si": 13, "O_O_bonds": 0}, "structure_from_the_learned_potentials": {"cell_angstrom": [10.5, 10.5, 28.0], "elements": "Si Si Si O O Si O Si O O O O O Si O Si O Si O O O Si O O Si O O O O O Si Si Si O Si Si O Si O O O O Si O Si O O O O O Si Si O O O Si Si O O O Si O O Si O O O O O O O O Hf O O O Hf O O O O O O O O O O O Hf Hf O O O O Hf O Hf Hf Hf Hf Hf O O O O Hf O Hf O Hf Hf O O O O Hf O O Hf O Hf Hf Hf O O Hf Hf O Hf Hf O O O O Hf O O O O O O O O O O O Ag Mg Ag O Mg O O Ag Mg O Mg Ag", "tags": "10000010011110101010001000001111110011000001101000111111111011110110100012221221221222211111122111212121121212221121112221122111221221211122122111111111111111", "positions_angstrom": [[2.777, 5.454, 10.842], [4.351, 6.326, 8.661], [2.448, 8.462, 7.812], [2.838, 4.144, 5.972], [7.627, 9.33, 5.114], [5.653, 1.527, 7.561], [5.128, 0.663, 8.752], [7.677, 0.293, 5.808], [6.146, 0.677, 6.242], [9.209, 6.731, 11.895], [4.878, 10.431, 10.894], [4.097, 6.195, 10.24], [2.71, 9.675, 10.678], [7.079, 5.138, 5.914], [9.109, 1.528, 12.178], [1.261, 4.443, 6.222], [1.609, 5.936, 9.811], [0.442, 7.311, 6.163], [5.906, 1.548, 12.596], [1.574, 8.473, 6.428], [0.241, 3.421, 5.42], [9.214, 2.897, 5.737], [6.462, 9.952, 14.732], [8.537, 1.519, 5.078], [8.112, 7.9, 5.744], [5.745, 7.101, 8.502], [7.882, 7.853, 7.365], [10.353, 6.924, 7.613], [9.701, 5.278, 9.598], [9.402, 5.131, 15.514], [1.299, 8.953, 10.57], [9.995, 1.019, 10.906], [7.383, 8.623, 14.263], [1.067, 7.775, 11.711], [7.291, 6.694, 8.354], [4.309, 4.074, 6.65], [4.258, 10.038, 13.367], [4.804, 10.053, 14.94], [3.362, 9.729, 8.16], [4.557, 2.524, 6.963], [8.149, 4.062, 5.353], [8.451, 0.153, 7.226], [8.473, 1.536, 8.095], [0.09, 10.037, 10.855], [3.784, 0.044, 9.564], [7.405, 5.312, 7.506], [1.308, 8.417, 9.036], [3.285, 7.091, 7.726], [7.002, 2.208, 8.164], [9.685, 7.836, 5.31], [4.551, 0.711, 12.297], [8.647, 5.717, 10.758], [7.65, 6.692, 9.928], [0.485, 4.998, 12.478], [8.148, 4.348, 11.406], [0.305, 5.966, 15.456], [2.4, 2.256, 10.869], [9.107, 1.303, 9.573], [0.734, 2.173, 11.069], [4.376, 4.826, 8.085], [0.192, 6.644, 12.528], [2.969, 5.822, 12.414], [2.745, 3.83, 10.809], [0.44, 5.726, 8.675], [0.984, 4.418, 7.841], [2.876, 1.456, 9.584], [3.217, 1.711, 12.178], [9.368, 2.627, 7.335], [4.287, 0.959, 15.492], [7.318, 6.586, 5.18], [1.026, 5.926, 5.584], [5.529, 4.662, 5.725], [1.401, 9.996, 18.789], [3.842, 6.462, 21.1], [6.329, 1.216, 22.859], [3.842, 9.961, 21.101], [6.616, 2.914, 18.789], [6.372, 6.462, 20.902], [1.124, 6.458, 20.923], [5.304, 3.03, 17.294], [6.328, 4.713, 22.856], [3.53, 1.208, 22.92], [5.229, 1.244, 19.228], [8.769, 8.21, 22.922], [1.084, 4.708, 22.879], [6.329, 8.218, 22.852], [9.099, 2.955, 21.108], [2.85, 3.052, 17.235], [6.663, 9.997, 18.802], [3.98, 8.348, 17.571], [0.334, 7.041, 14.122], [8.306, 6.403, 17.435], [7.953, 9.236, 12.875], [6.371, 9.969, 20.898], [2.381, 6.459, 22.502], [8.041, 2.846, 17.207], [1.455, 6.538, 18.745], [9.186, 4.483, 17.559], [10.216, 1.207, 21.402], [9.254, 1.206, 17.734], [7.622, 9.96, 22.487], [10.469, 8.144, 19.163], [1.126, 9.96, 20.922], [0.041, 2.87, 17.331], [5.222, 4.756, 19.273], [2.381, 2.958, 22.502], [5.326, 9.978, 17.364], [10.214, 4.707, 21.405], [5.249, 8.102, 19.192], [7.622, 6.46, 22.489], [2.381, 9.959, 22.503], [9.098, 9.958, 21.106], [0.03, 10.037, 17.285], [2.493, 1.261, 18.997], [6.374, 2.958, 20.9], [1.456, 2.997, 18.768], [10.499, 4.828, 19.107], [7.79, 1.233, 19.158], [7.622, 2.956, 22.488], [3.529, 8.209, 22.919], [4.96, 4.712, 21.383], [4.043, 4.712, 17.645], [6.721, 6.429, 18.805], [1.126, 2.953, 20.92], [3.844, 2.96, 21.104], [9.194, 8.378, 17.457], [4.001, 1.286, 17.487], [3.053, 6.51, 17.315], [4.959, 8.213, 21.381], [4.961, 1.211, 21.382], [2.803, 9.982, 17.314], [1.085, 8.21, 22.88], [8.768, 4.706, 22.92], [8.392, 8.157, 15.455], [10.215, 8.209, 21.404], [7.747, 4.614, 19.043], [10.492, 1.191, 19.314], [7.76, 8.257, 18.937], [1.085, 1.211, 22.879], [8.771, 1.206, 22.921], [0.363, 6.85, 16.858], [9.099, 6.459, 21.11], [3.528, 4.711, 22.917], [2.51, 8.243, 19.078], [5.691, 6.15, 17.052], [8.062, 10.109, 17.269], [2.359, 8.033, 14.539], [7.528, 0.615, 13.059], [4.715, 6.823, 13.151], [4.219, 8.607, 15.461], [7.291, 6.394, 15.733], [1.595, 5.04, 15.277], [2.525, 4.767, 19.055], [6.342, 8.586, 11.298], [9.76, 3.476, 12.062], [6.546, 7.229, 14.082], [2.11, 4.568, 13.569], [6.652, 2.689, 10.758]]}, "structure_after_r2SCAN": {"cell_angstrom": [10.5, 10.5, 28.0], "elements": "Si Si Si O O Si O Si O O O O O Si O Si O Si O O O Si O O Si O O O O O Si Si Si O Si Si O Si O O O O Si O Si O O O O O Si Si O O O Si Si O O O Si O O Si O O O O O O O O Hf O O O Hf O O O O O O O O O O O Hf Hf O O O O Hf O Hf Hf Hf Hf Hf O O O O Hf O Hf O Hf Hf O O O O Hf O O Hf O Hf Hf Hf O O Hf Hf O Hf Hf O O O O Hf O O O O O O O O O O O Ag Mg Ag O Mg O O Ag Mg O Mg Ag", "tags": "10000010011110101010001000001111110011000001101000111111111011110110100012221221221222211111122111212121121212221121112221122111221221211122122111111111111111", "positions_angstrom": [[2.77, 5.496, 10.854], [4.351, 6.326, 8.661], [2.448, 8.462, 7.812], [2.838, 4.144, 5.972], [7.627, 9.33, 5.114], [5.653, 1.527, 7.561], [5.146, 0.629, 8.727], [7.677, 0.293, 5.808], [6.146, 0.677, 6.242], [9.204, 6.798, 11.873], [4.852, 10.448, 10.883], [4.095, 6.205, 10.234], [2.663, 9.758, 10.645], [7.079, 5.138, 5.914], [9.13, 1.598, 12.175], [1.261, 4.443, 6.222], [1.61, 5.966, 9.805], [0.442, 7.311, 6.163], [5.914, 1.65, 12.499], [1.574, 8.473, 6.428], [0.241, 3.421, 5.42], [9.214, 2.897, 5.737], [6.499, 10.135, 14.705], [8.537, 1.519, 5.078], [8.112, 7.9, 5.744], [5.745, 7.101, 8.502], [7.882, 7.853, 7.365], [10.353, 6.924, 7.613], [9.711, 5.279, 9.61], [9.349, 5.377, 15.495], [1.274, 9.001, 10.543], [9.994, 1.056, 10.903], [7.408, 8.791, 14.253], [1.068, 7.818, 11.664], [7.291, 6.694, 8.354], [4.309, 4.074, 6.65], [4.31, 10.154, 13.379], [4.841, 10.236, 14.964], [3.362, 9.729, 8.16], [4.557, 2.524, 6.963], [8.149, 4.062, 5.353], [8.451, 0.153, 7.226], [8.473, 1.536, 8.095], [0.051, 10.062, 10.832], [3.775, 0.072, 9.552], [7.405, 5.312, 7.506], [1.297, 8.441, 9.017], [3.285, 7.091, 7.726], [7.002, 2.208, 8.164], [9.685, 7.836, 5.31], [4.567, 0.781, 12.263], [8.659, 5.748, 10.764], [7.658, 6.69, 9.915], [0.475, 5.081, 12.486], [8.158, 4.39, 11.43], [0.27, 6.179, 15.448], [2.412, 2.297, 10.837], [9.086, 1.326, 9.576], [0.747, 2.192, 11.02], [4.376, 4.826, 8.085], [0.184, 6.729, 12.514], [2.972, 5.888, 12.415], [2.726, 3.876, 10.808], [0.443, 5.728, 8.681], [0.984, 4.418, 7.841], [2.924, 1.523, 9.544], [3.22, 1.747, 12.138], [9.368, 2.627, 7.335], [4.313, 1.165, 15.448], [7.318, 6.586, 5.18], [1.026, 5.926, 5.584], [5.529, 4.662, 5.725], [1.421, 10.253, 18.757], [3.875, 6.72, 21.067], [6.362, 1.474, 22.826], [3.875, 10.22, 21.069], [6.631, 3.167, 18.753], [6.404, 6.721, 20.87], [1.157, 6.716, 20.891], [5.323, 3.286, 17.246], [6.361, 4.972, 22.824], [3.562, 1.467, 22.887], [5.255, 1.485, 19.167], [8.802, 8.468, 22.89], [1.116, 4.967, 22.847], [6.362, 8.477, 22.82], [9.131, 3.214, 21.075], [2.864, 3.304, 17.19], [6.681, 10.251, 18.759], [3.993, 8.592, 17.571], [0.335, 7.196, 14.08], [8.339, 6.654, 17.446], [7.989, 9.376, 12.857], [6.404, 10.228, 20.866], [2.414, 6.718, 22.47], [8.051, 3.101, 17.175], [1.484, 6.788, 18.727], [9.203, 4.73, 17.571], [10.249, 1.465, 21.37], [9.266, 1.46, 17.717], [7.655, 10.219, 22.454], [10.5, 8.397, 19.124], [1.158, 10.219, 20.889], [0.059, 3.124, 17.302], [5.254, 5.007, 19.237], [2.413, 3.216, 22.47], [5.355, 10.208, 17.29], [10.246, 4.965, 21.372], [5.284, 8.355, 19.155], [7.654, 6.718, 22.457], [2.413, 10.218, 22.471], [9.131, 10.216, 21.073], [0.051, 10.29, 17.254], [2.526, 1.517, 18.951], [6.406, 3.217, 20.867], [1.48, 3.249, 18.734], [10.538, 5.084, 19.079], [7.814, 1.487, 19.133], [7.654, 3.215, 22.456], [3.562, 8.468, 22.886], [4.993, 4.97, 21.351], [4.062, 4.966, 17.616], [6.748, 6.678, 18.784], [1.159, 3.212, 20.888], [3.877, 3.219, 21.071], [9.212, 8.63, 17.448], [4.015, 1.54, 17.443], [3.065, 6.764, 17.274], [4.992, 8.472, 21.348], [4.994, 1.47, 21.35], [2.82, 10.228, 17.283], [1.118, 8.469, 22.847], [8.8, 4.965, 22.888], [8.427, 8.355, 15.437], [10.247, 8.468, 21.372], [7.779, 4.854, 19.032], [10.529, 1.448, 19.276], [7.783, 8.52, 18.916], [1.118, 1.469, 22.847], [8.804, 1.464, 22.889], [0.368, 7.095, 16.816], [9.132, 6.717, 21.078], [3.561, 4.969, 22.885], [2.535, 8.493, 19.059], [5.737, 6.37, 17.022], [8.078, 10.364, 17.229], [2.355, 8.189, 14.604], [7.522, 0.748, 13.068], [4.677, 7.022, 13.184], [4.234, 8.789, 15.464], [7.365, 6.568, 15.717], [1.545, 5.229, 15.304], [2.559, 5.018, 19.026], [6.381, 8.69, 11.348], [9.786, 3.527, 12.051], [6.554, 7.407, 14.076], [2.081, 4.718, 13.622], [6.654, 2.783, 10.685]]}, "run_times": ["melt and quench of 2 cells with the learned potential PET-MAD, 64 runs (158 atoms): 2,712 to 5,168 s each on 4 vCPUs (AMD EPYC, Intel Xeon).", "r²SCAN relaxation, 124 runs (158 atoms): 103 to 993 s each on 16 vCPUs (AMD EPYC, Intel Xeon).", "HSE06 single point, 3 runs (158 atoms): 887 to 1,082 s each on 16 vCPUs (Intel Xeon)."]}